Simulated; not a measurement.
{"material": "amorphous SiO₂/largely crystalline HfO₂ with an oxide layer of Tc", "family": "dipole layers between amorphous silica and largely crystalline hafnia", "design": {"dopant": "Tc", "codopant": null, "share": 50}, "added_cations_1e14_per_cm2": {"Tc": 7.26}, "method": "Learned potentials made this structure. NEP89 quenched the two films, and PET-MAD relaxed them, and then, with every mass set to 25 u, melted the middle of the stack at 5000 K, held it at 3200 K for 4.5 ps, cooled it to 1400 K in 9 ps and then to 100 K, and relaxed it. r²SCAN at 500 eV (PAW, Γ point, dipole correction) then relaxed it for up to 12 steps, towards 0.12 eV/Å. Atoms tagged 0 stayed where the potentials put them, and those tagged 2 moved as one body. The undoped stacks' and crystalline oxides' values were calculated beforehand in the DFT code, with the same PAW files. A threshold shift is the vacuum step of a blank, which is the same stack with a layer of HfO₂, less this stack's. In trials with Tc alone, no chain of bonds joined the silica to the hafnia in 8 of 11 cells. The shift of such a cell is that of two separate faces with the oxide between them, and not of a bonded gate stack.", "check_against_measurements": "This method missed its check: for six elements, differences between mean shifts were 0.32 V off, where 0.25 was allowed and predicting no change gives 0.44. That supports a large change's direction, and not its size. The other quantities are unchecked. No measured shift was compared for Tc.", "limits": "There is no silicon channel, gate metal or fixed charge, and the layer was put at the interface by hand. The potentials have no explicit long-range electrostatics. PET-MAD's energies favour large dipoles more than r²SCAN's do, so it probably exaggerates differences between layers. The slab's free faces can set its gap. The melt's height is fixed by an assumed volume for each oxide, which the added thickness mostly repeats.", "note": "This is one small glass. Its step scatters from glass to glass by 0.6 to 1.2 V, depending on the layer, so only the mean of many is a prediction. A state's shares are as the DFT code divides it among the atoms, and another division would give other shares.", "zero_of_the_shifts": "The blank only adds HfO₂ to HfO₂, which should shift nothing, yet its vacuum step lies 0.26 ± 0.05 V from that of the stack with no layer, for an unknown cause. So the zero of these shifts is unsure by about that much, and those from the blank were mostly more negative than the measured ones.", "r2SCAN": {"vacuum_step_hafnia_less_silica_eV": -1.815, "slab_gap_eV": 1.171, "highest_filled_state_shares": {"O": 0.94, "Si": 0.0, "Hf": 0.05, "Tc": 0.0}, "lowest_empty_state_shares": {"O": 0.47, "Si": 0.0, "Hf": 0.04, "Tc": 0.5}, "threshold_shift_V": 0.45, "largest_force_left_eV_per_angstrom": 0.676, "dopants": {"Tc": {"effective_coordination_number": 3.86, "oxygen_bond_angstrom": 1.713, "share_of_its_oxygens_on_Si": 0.06, "share_of_its_oxygens_on_Hf": 0.34}}, "Si_O_Si_bridges": 47, "oxygens_on_one_Si": 2, "O_O_bonds": 0}, "structure_from_the_learned_potentials": {"cell_angstrom": [10.5, 10.5, 33.0], "elements": "O O O O O Si Si O Si Si Si Si O O O O O O Si O O O Si O Si Si O Si Si O O O O O O Si O O O O Si O O O O Si Si Si O O O Si Si Si O O O O O O O Si O O O Si O O Si Si O O Hf O O O Hf Hf O O O O Hf O O Hf O O Hf O Hf O O O Hf O O O O O Hf Hf O O O O O O O Hf O O O O O O O Hf Hf Hf Hf O O O O O Hf O O Hf Hf O O Hf Hf O O Hf Hf O Hf Hf O O Tc O O O O O O O O O Tc O O Tc Tc O Tc O O O O O O O O O O O O O O O Tc Tc O Tc", "tags": "000111011101001011000011101100111010001100010100101011000010011110001111122112112121112111222211122221122222211211121122211122222212112112111221111111111111111111111111111111111111", "positions_angstrom": [[0.65, 7.372, 8.885], [7.923, 1.244, 9.114], [8.606, 9.774, 6.1], [2.266, 3.179, 13.284], [2.842, 9.836, 11.12], [7.951, 6.59, 10.252], [7.054, 9.508, 6.543], [6.743, 6.614, 11.33], [8.272, 2.786, 9.434], [5.652, 5.585, 11.933], [3.577, 5.791, 7.476], [3.362, 9.632, 12.643], [9.646, 9.429, 8.408], [1.666, 3.479, 5.548], [8.897, 7.883, 10.382], [0.365, 2.667, 7.647], [0.388, 4.594, 12.216], [2.599, 6.248, 11.373], [6.63, 6.561, 7.278], [2.725, 1.775, 7.17], [2.504, 6.864, 6.876], [7.392, 6.573, 8.723], [2.56, 2.494, 11.848], [1.389, 1.413, 11.532], [7.114, 3.105, 12.112], [6.426, 0.661, 8.851], [5.637, 0.495, 10.236], [9.58, 4.108, 11.436], [10.016, 9.482, 6.84], [9.395, 3.806, 5.776], [9.685, 2.997, 10.229], [8.907, 5.357, 10.668], [4.936, 10.023, 12.601], [0.58, 0.2, 6.657], [6.559, 1.635, 12.484], [1.262, 1.297, 7.66], [8.175, 3.65, 8.089], [7.003, 2.709, 5.849], [7.091, 3.242, 10.478], [4.786, 5.036, 10.671], [0.353, 3.848, 6.5], [1.536, 0.612, 9.088], [5.041, 6.431, 7.567], [4.034, 1.855, 11.836], [3.737, 4.37, 6.73], [3.098, 6.613, 12.875], [5.783, 1.675, 6.159], [3.136, 2.977, 6.165], [8.645, 3.388, 12.571], [4.432, 2.27, 5.432], [9.627, 6.576, 17.275], [7.929, 3.869, 6.502], [3.194, 5.079, 10.414], [1.497, 0.088, 10.602], [6.676, 9.743, 8.116], [6.801, 7.912, 6.374], [5.627, 1.62, 7.793], [6.175, 0.134, 5.717], [4.674, 6.297, 12.995], [0.434, 5.36, 7.117], [0.163, 8.031, 6.423], [10.166, 8.488, 9.609], [0.359, 9.452, 10.713], [6.236, 4.302, 12.715], [2.973, 8.175, 13.189], [0.928, 6.899, 7.33], [2.892, 5.455, 8.907], [7.207, 5.324, 6.392], [5.317, 0.872, 11.774], [1.284, 4.436, 13.563], [2.536, 3.633, 10.696], [2.159, 5.758, 13.868], [9.596, 6.41, 19.318], [1.512, 0.146, 25.556], [10.257, 8.251, 27.566], [10.433, 4.153, 23.19], [8.662, 5.495, 23.199], [3.26, 1.562, 26.039], [0.688, 5.286, 19.532], [2.522, 4.241, 22.012], [6.761, 0.192, 27.51], [1.363, 1.677, 21.993], [10.258, 6.811, 26.042], [9.975, 3.344, 17.445], [5.052, 8.683, 21.84], [6.637, 2.281, 22.269], [5.008, 7.925, 25.752], [3.23, 9.407, 23.764], [1.547, 10.459, 23.398], [4.446, 6.167, 21.423], [5.009, 9.398, 27.14], [8.52, 5.397, 25.556], [3.259, 0.193, 27.512], [8.506, 7.923, 25.754], [10.006, 2.442, 22.259], [3.103, 9.144, 16.248], [6.804, 9.208, 23.702], [6.755, 8.251, 27.568], [5.009, 2.676, 25.748], [6.76, 5.441, 27.511], [5.009, 4.148, 27.139], [1.481, 5.434, 23.445], [6.789, 6.228, 23.712], [10.262, 5.442, 27.516], [3.259, 5.443, 27.514], [3.26, 8.253, 27.566], [8.52, 0.145, 25.556], [1.511, 5.395, 25.556], [10.261, 0.191, 27.514], [3.331, 2.347, 22.1], [1.29, 0.701, 16.187], [8.51, 2.674, 25.754], [3.289, 6.288, 23.959], [10.159, 1.349, 23.918], [7.043, 10.399, 19.808], [1.508, 7.924, 25.755], [3.078, 7.356, 19.651], [2.429, 5.533, 20.344], [3.258, 6.813, 26.041], [6.757, 6.812, 26.042], [1.51, 9.398, 27.141], [8.387, 1.175, 21.98], [9.05, 6.28, 21.424], [5.001, 1.026, 22.009], [5.014, 0.149, 25.555], [10.261, 3.001, 27.563], [8.51, 9.397, 27.141], [6.758, 3.002, 27.565], [1.512, 2.674, 25.752], [1.512, 4.147, 27.141], [8.446, 10.256, 23.494], [3.262, 3.002, 27.565], [8.098, 4.138, 15.608], [4.989, 5.509, 23.289], [6.758, 1.564, 26.04], [10.249, 9.307, 23.621], [0.348, 4.193, 14.849], [8.513, 4.147, 27.14], [5.03, 10.113, 23.506], [6.755, 1.292, 23.979], [0.086, 8.085, 21.942], [10.261, 1.56, 26.039], [5.01, 5.398, 25.554], [1.905, 10.328, 18.711], [4.653, 7.782, 20.406], [3.384, 1.739, 20.106], [6.687, 2.859, 20.209], [4.454, 9.548, 19.48], [9.092, 6.783, 14.46], [8.624, 9.014, 16.023], [9.347, 1.757, 15.25], [3.15, 1.503, 23.881], [8.702, 9.131, 21.57], [9.589, 0.034, 19.073], [1.906, 9.897, 15.336], [4.909, 5.002, 16.536], [1.503, 6.614, 21.856], [8.585, 7.329, 15.982], [3.377, 4.729, 17.172], [3.5, 4.464, 18.978], [8.478, 9.509, 19.789], [5.928, 7.239, 19.493], [6.985, 6.861, 16.201], [8.099, 8.12, 18.826], [10.311, 6.651, 23.848], [2.691, 3.385, 16.41], [8.032, 3.707, 22.595], [8.034, 4.845, 18.838], [4.069, 1.019, 17.522], [2.401, 6.073, 16.886], [9.448, 2.745, 20.119], [10.392, 8.07, 19.924], [1.472, 9.423, 21.733], [5.053, 3.596, 22.728], [7.696, 2.191, 17.832], [2.598, 0.084, 13.733], [8.048, 3.146, 19.157], [3.45, 0.398, 18.948], [0.683, 8.784, 15.057], [9.548, 3.324, 15.793]]}, "structure_after_r2SCAN": {"cell_angstrom": [10.5, 10.5, 33.0], "elements": "O O O O O Si Si O Si Si Si Si O O O O O O Si O O O Si O Si Si O Si Si O O O O O O Si O O O O Si O O O O Si Si Si O O O Si Si Si O O O O O O O Si O O O Si O O Si Si O O Hf O O O Hf Hf O O O O Hf O O Hf O O Hf O Hf O O O Hf O O O O O Hf Hf O O O O O O O Hf O O O O O O O Hf Hf Hf Hf O O O O O Hf O O Hf Hf O O Hf Hf O O Hf Hf O Hf Hf O O Tc O O O O O O O O O Tc O O Tc Tc O Tc O O O O O O O O O O O O O O O Tc Tc O Tc", "tags": "000111011101001011000011101100111010001100010100101011000010011110001111122112112121112111222211122221122222211211121122211122222212112112111221111111111111111111111111111111111111", "positions_angstrom": [[0.65, 7.372, 8.885], [7.923, 1.244, 9.114], [8.606, 9.774, 6.1], [2.261, 3.187, 13.289], [2.826, 9.838, 11.127], [7.938, 6.592, 10.255], [7.054, 9.508, 6.543], [6.727, 6.608, 11.335], [8.26, 2.788, 9.434], [5.622, 5.59, 11.938], [3.577, 5.791, 7.476], [3.346, 9.628, 12.649], [9.646, 9.429, 8.408], [1.666, 3.479, 5.548], [8.89, 7.881, 10.382], [0.365, 2.667, 7.647], [0.368, 4.582, 12.226], [2.567, 6.245, 11.382], [6.63, 6.561, 7.278], [2.725, 1.775, 7.17], [2.504, 6.864, 6.876], [7.392, 6.573, 8.723], [2.548, 2.498, 11.85], [1.373, 1.413, 11.542], [7.085, 3.107, 12.102], [6.426, 0.661, 8.851], [5.63, 0.491, 10.233], [9.564, 4.108, 11.434], [10.016, 9.482, 6.84], [9.395, 3.806, 5.776], [9.67, 3.001, 10.229], [8.895, 5.361, 10.67], [4.92, 10.009, 12.594], [0.58, 0.2, 6.657], [6.538, 1.635, 12.48], [1.262, 1.297, 7.66], [8.175, 3.65, 8.089], [7.003, 2.709, 5.849], [7.072, 3.247, 10.469], [4.762, 5.041, 10.677], [0.353, 3.848, 6.5], [1.536, 0.612, 9.088], [5.041, 6.431, 7.567], [4.022, 1.856, 11.823], [3.737, 4.37, 6.73], [3.047, 6.617, 12.89], [5.783, 1.675, 6.159], [3.136, 2.977, 6.165], [8.613, 3.396, 12.564], [4.432, 2.27, 5.432], [8.983, 6.562, 17.564], [7.929, 3.869, 6.502], [3.17, 5.081, 10.42], [1.483, 0.092, 10.604], [6.676, 9.743, 8.116], [6.801, 7.912, 6.374], [5.627, 1.62, 7.793], [6.175, 0.134, 5.717], [4.629, 6.3, 12.991], [0.434, 5.36, 7.117], [0.163, 8.031, 6.423], [10.16, 8.486, 9.609], [0.352, 9.452, 10.71], [6.205, 4.301, 12.714], [2.918, 8.187, 13.203], [0.928, 6.899, 7.33], [2.892, 5.455, 8.907], [7.207, 5.324, 6.392], [5.3, 0.865, 11.77], [1.245, 4.416, 13.585], [2.515, 3.634, 10.695], [2.104, 5.758, 13.886], [8.777, 6.402, 19.558], [0.64, 0.167, 25.822], [9.384, 8.272, 27.832], [9.58, 4.186, 23.456], [7.81, 5.508, 23.456], [2.387, 1.584, 26.306], [-0.144, 5.229, 19.835], [1.716, 4.338, 22.314], [5.888, 0.214, 27.777], [0.524, 1.744, 22.322], [9.385, 6.832, 26.309], [9.724, 3.35, 17.424], [4.219, 8.989, 21.906], [5.791, 2.318, 22.47], [4.136, 7.947, 26.019], [2.368, 9.434, 23.96], [0.663, 10.498, 23.652], [3.679, 6.402, 21.7], [4.136, 9.42, 27.407], [7.647, 5.418, 25.823], [2.386, 0.215, 27.778], [7.633, 7.944, 26.021], [9.136, 2.471, 22.536], [2.334, 9.504, 16.378], [5.859, 9.281, 23.925], [5.882, 8.273, 27.835], [4.136, 2.698, 26.015], [5.888, 5.463, 27.778], [4.137, 4.17, 27.406], [0.607, 5.487, 23.719], [5.931, 6.246, 23.991], [9.389, 5.464, 27.782], [2.387, 5.465, 27.78], [2.387, 8.274, 27.833], [7.648, 0.167, 25.823], [0.639, 5.417, 25.823], [9.389, 0.212, 27.78], [2.479, 2.424, 22.368], [1.073, 1.378, 15.777], [7.637, 2.696, 26.02], [2.426, 6.332, 24.226], [9.263, 1.378, 24.184], [6.055, 10.2, 20.071], [0.636, 7.945, 26.022], [2.029, 7.501, 20.019], [1.549, 5.564, 20.622], [2.385, 6.835, 26.308], [5.884, 6.834, 26.309], [0.637, 9.42, 27.408], [7.52, 1.19, 22.23], [8.213, 6.302, 21.713], [4.114, 1.145, 22.196], [4.141, 0.171, 25.822], [9.388, 3.023, 27.83], [7.637, 9.419, 27.408], [5.885, 3.024, 27.831], [0.639, 2.695, 26.018], [0.639, 4.169, 27.407], [7.548, 10.284, 23.751], [2.389, 3.023, 27.832], [8.046, 4.448, 15.595], [4.133, 5.558, 23.589], [5.886, 1.586, 26.307], [9.358, 9.34, 23.895], [0.277, 4.117, 14.841], [7.64, 4.169, 27.407], [4.117, 10.258, 23.756], [5.867, 1.364, 24.21], [-0.813, 8.116, 22.213], [9.388, 1.582, 26.306], [4.138, 5.42, 25.821], [0.895, 10.989, 18.563], [3.607, 7.936, 20.682], [2.405, 2.069, 20.33], [5.922, 2.671, 20.335], [3.109, 9.805, 19.816], [8.936, 7.061, 14.714], [8.367, 9.103, 16.47], [8.867, 1.911, 15.233], [2.366, 1.512, 24.148], [7.796, 9.135, 21.848], [8.562, -0.083, 19.251], [1.534, 10.377, 15.172], [5.093, 4.728, 17.461], [0.635, 6.662, 22.134], [8.193, 7.455, 16.175], [3.415, 4.959, 17.581], [2.873, 4.782, 19.34], [7.522, 9.377, 20.04], [4.723, 7.678, 19.495], [6.557, 7.098, 16.106], [7.162, 7.897, 19.183], [9.437, 6.682, 24.124], [2.621, 3.822, 16.622], [7.201, 3.736, 22.762], [7.354, 4.779, 19.166], [3.416, 1.274, 17.869], [2.996, 6.497, 17.042], [8.736, 2.668, 20.357], [9.489, 8.092, 20.196], [0.546, 9.488, 21.985], [4.232, 3.684, 22.955], [7.258, 2.229, 17.97], [2.634, 0.16, 13.714], [7.34, 3.07, 19.399], [2.444, 0.755, 19.127], [0.172, 9.526, 14.683], [9.353, 3.416, 15.774]]}, "run_times": ["melt and quench of 2 cells with the learned potential PET-MAD, 64 runs (180 atoms): 2,883 to 8,793 s each on 4 vCPUs (AMD EPYC, Intel Xeon).", "r²SCAN relaxation, 114 runs (180 atoms): 167 to 1,161 s each on 16 vCPUs (AMD EPYC, Intel Xeon).", "HSE06 single point, 4 runs (180 atoms): 916 to 1,909 s each on 16 vCPUs (AMD EPYC, Intel Xeon).", "r²SCAN relaxation (180 atoms): 895 s on 16 vCPUs (AMD EPYC)."]}